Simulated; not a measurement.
{"formula": "HfP2S6", "space_group": "R3", "property": "infrared spectrum", "method": {"name": "r²SCAN+rVV10, from the harmonic vibrations at Γ and the Born charges, with the response to a field in r²SCAN", "program": "dft", "known_error": "In our tests of r²SCAN on 200 measured infrared and Raman lines of 41 crystals, half of the frequencies were within 1.6% and nine in ten within 7%, soft ones worst, but no intensity was compared with a measurement."}, "notes": ["By symmetry, the optical modes are 8A + 8E, seen in both Raman and infrared spectra.", "Only a few kinds of bond are examined in naming a mode's motion, so it may also stretch others.", "The lines are at their harmonic, transverse frequencies. Stability away from Γ wasn't calculated. Intensities are areas, averaged over directions and for a mole of the formula as it's written. A relative one has the largest as 100. Brackets give the direction of the field that is absorbed. Only the main shares of the kinetic energy are given.", "The values leave out spin–orbit coupling.", "The remaining notes are on the crystal's structure and ground state.", "The gap in r²SCAN+rVV10 is typically 20 to 30% too narrow, by our tests."], "values": {"infrared_active_lines": 16, "strongest_line_cm-1": 568, "its_intensity_km_per_mol": 1517, "total_intensity_km_per_mol": 3940, "highest_polar_longitudinal_frequency_cm-1": 606, "lines": [{"frequency_cm-1": 102, "symmetry": "A (∥ c)", "relative_intensity": 0, "raman_active": true, "kinetic_energy": "S 67%, Hf 26%", "motion": "turns P₂S₆ groups"}, {"frequency_cm-1": 109, "symmetry": "E (⊥ c)", "relative_intensity": 0, "raman_active": true, "kinetic_energy": "S 86%"}, {"frequency_cm-1": 135, "symmetry": "A (∥ c)", "relative_intensity": 0, "raman_active": true, "kinetic_energy": "S 100%", "motion": "bends P₂S₆ groups"}, {"frequency_cm-1": 140, "symmetry": "E (⊥ c)", "relative_intensity": 12, "raman_active": true, "kinetic_energy": "S 59%, Hf 37%"}, {"frequency_cm-1": 166, "symmetry": "A (∥ c)", "relative_intensity": 0, "raman_active": true, "kinetic_energy": "S 42%, P 37%, Hf 21%"}, {"frequency_cm-1": 182, "symmetry": "E (⊥ c)", "relative_intensity": 3, "raman_active": true, "kinetic_energy": "S 80%, P 15%", "motion": "bends P₂S₆ groups"}, {"frequency_cm-1": 218, "symmetry": "E (⊥ c)", "relative_intensity": 21, "raman_active": true, "kinetic_energy": "S 73%, P 23%", "motion": "bends P₂S₆ groups"}, {"frequency_cm-1": 279, "symmetry": "E (⊥ c)", "relative_intensity": 30, "raman_active": true, "kinetic_energy": "S 88%", "motion": "bends P₂S₆ groups"}, {"frequency_cm-1": 282, "symmetry": "E (⊥ c)", "relative_intensity": 24, "raman_active": true, "kinetic_energy": "S 91%", "motion": "bends P₂S₆ groups"}, {"frequency_cm-1": 286, "symmetry": "A (∥ c)", "relative_intensity": 0, "raman_active": true, "kinetic_energy": "S 95%", "motion": "bends P₂S₆ groups"}, {"frequency_cm-1": 343, "symmetry": "A (∥ c)", "relative_intensity": 9, "raman_active": true, "kinetic_energy": "S 73%, P 16%", "motion": "bends P₂S₆ groups"}, {"frequency_cm-1": 397, "symmetry": "A (∥ c)", "relative_intensity": 0, "raman_active": true, "kinetic_energy": "S 88%"}, {"frequency_cm-1": 443, "symmetry": "A (∥ c)", "relative_intensity": 2, "raman_active": true, "kinetic_energy": "S 74%, P 26%", "motion": "stretches P–S symmetrically"}, {"frequency_cm-1": 558, "symmetry": "E (⊥ c)", "relative_intensity": 57, "raman_active": true, "kinetic_energy": "P 62%, S 38%", "motion": "stretches P–S antisymmetrically"}, {"frequency_cm-1": 568, "symmetry": "E (⊥ c)", "relative_intensity": 100, "raman_active": true, "kinetic_energy": "P 60%, S 40%", "motion": "stretches P–S antisymmetrically"}, {"frequency_cm-1": 580, "symmetry": "A (∥ c)", "relative_intensity": 0, "raman_active": true, "kinetic_energy": "P 82%, S 18%", "motion": "stretches P–S symmetrically"}]}, "structure": {"cell": {"a": 6.117, "c": 19.374}, "sites": [["Hf", "3a", 0, 0, 0], ["P", "3a", 0, 0, 0.2765], ["P", "3a", 0, 0, 0.3893], ["S", "9b", -0.001, 0.3611, 0.751], ["S", "9b", 0.0008, 0.636, 0.5816]], "relaxed_in": "r²SCAN+rVV10", "starting_structure": "a calculated one from the Alexandria database"}, "ground_state": {"method": "r²SCAN+rVV10", "program": "dft", "energy_above_hull_meV_per_atom": 0, "magnetic_order": "none"}, "notes_on_the_results": {"notes": ["The Born charges, as means over directions and each element's atoms, are 4.18 for Hf, 2.51 for P and −1.53 for S. A line's dipole needn't follow from the mean Born charges, since their principal values run from 2.95 to 4.79 for Hf, from 0.62 to 3.44 for P and from −3.05 to −0.51 for S."]}, "run_times": {"this_property": ["r²SCAN+rVV10 finite-difference Γ-point phonons with their ground state (9 atoms, 81 k-points): 52 s on 16 vCPUs (Intel Xeon).", "r²SCAN DFPT permittivity and Born charges with their ground state (9 atoms, 81 k-points, further k-points of its own for the field's response): 17 s on 16 vCPUs (Intel Xeon).", "Together these used 18 vCPU-minutes."]}}